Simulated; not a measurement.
{"formula": "SrPtF6", "space_group": "R-3m", "property": "effective masses", "method": {"name": "r²SCAN without spin–orbit coupling or phonons, as the bare bands' conductivity masses, averaged over each edge's carriers at 300 K", "program": "The DFT code and BoltzTraP2 26.3.1"}, "notes": ["A carrier's mass is the harmonic mean over directions.", "The distance to the next band is the least at one k-point, among the states within 0.1 eV of the edge.", "Spin–orbit coupling on its heavy atoms can change the masses markedly.", "Coordinates of k are in the reciprocal axes of the conventional cell.", "The remaining notes are on the crystal's structure and ground state.", "In our tests on compounds of Rh, Ir, Pd, Pt or Au with oxygen or a halogen, the gap in r²SCAN was typically 30 to 50% narrower than HSE06's, which may itself be too wide.", "With spin–orbit coupling a gap in r²SCAN is usually too narrow, so it needn't be nearer the real one than the gap without."], "caution": "Some of these results are doubtful; see the notes after them.", "values": {"electron_mass_mₑ": 2.3, "electron_masses_by_direction_mₑ": {"in the ab plane": 3.8, "along c": 1.3}, "electron_density_of_states_mass_mₑ": 16, "effective_density_of_conduction_states_at_300_K_per_cm3": 1.6e+21, "conduction_bottom_at": "Γ", "distance_to_the_next_conduction_band_eV": 0.0, "hole_mass_mₑ": 8.7, "hole_masses_by_direction_mₑ": {"in the ab plane": 7.0, "along c": 17}, "hole_density_of_states_mass_mₑ": 17, "effective_density_of_valence_states_at_300_K_per_cm3": 1.8e+21, "valence_top_at": "zone-boundary point k = (0.5, 0.5, 0)", "distance_to_the_next_valence_band_eV": 0.0}, "structure": {"cell": {"a": 7.232, "c": 7.043}, "sites": [["Sr", "3a", 0, 0, 0], ["Pt", "3b", 0, 0, 0.5], ["F", "18h", 0.119, 0.881, 0.6764]], "relaxed_in": "r²SCAN", "starting_structure": "a calculated one from the Alexandria database"}, "ground_state": {"method": "r²SCAN", "program": "dft", "energy_above_hull_meV_per_atom": 9, "magnetic_order": "none"}, "notes_on_the_results": {"notes": ["Two bands meet at the conduction bottom, to within 5 meV.", "The remaining notes are on the crystal's structure and ground state.", "The crystal lies 9 meV per atom above another structure of this formula, one from our own calculations in space group R-3."], "on_the_method": {"known_error": "We have no test on bands as narrow as its holes', whose masses depend strongly on the functional, and whose real carriers often hop as small polarons."}}, "run_times": {"this_property": ["r²SCAN single point with band energies, 4 runs (8 atoms, 100 k-points): from 7 s (bands at 1 k-point) to 15 s (bands at 258 k-points) on 4 vCPUs (AMD EPYC), summing to 44 s.", "r²SCAN single point with band energies, 3 runs (8 atoms, 100 k-points): from 8 s (bands at 291 k-points) to 11 s (bands at 320 k-points) on 16 vCPUs (AMD EPYC), summing to 29 s.", "BoltzTraP2, band interpolation and Boltzmann transport (8 atoms, 5 bands, 782 irreducible k-points): 39 s on 4 vCPUs (Intel Xeon).", "Together these used 13 vCPU-minutes."]}}